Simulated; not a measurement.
{"formula": "C13H12Cl2N4OS", "space_group": "P-1", "property": "Bader charges", "method": {"name": "r²SCAN+rVV10, with Bader's analysis of the density", "program": "our DFT code", "known_error": "In our tests on over 100 crystals, our DFT code's and VASP's mean charges of an element differed by 0.01 e in the median, and by about 0.3 e at most, in perchlorates, where our DFT code's match a calculation with all the electrons."}, "notes": ["Sites are numbered by element in the order of the structure's list, and are given only where an element's atoms differ by 0.05 e or more.", "A Bader charge is not an oxidation state: in a salt it's usually smaller, and in an alloy it also counts how the atoms share the space.", "Our own script averages the atoms' charges, and gives any maximum of the density on a bond between two like atoms of a non-metal or metalloid to those atoms.", "The remaining notes are on the crystal's structure and ground state.", "In a crystal of molecules, the gap in r²SCAN+rVV10 was typically 35 to 45% narrower than by G₀W₀ in our tests."], "structure": {"cell": {"a": 8.157, "b": 8.35, "c": 10.716, "alpha": 93.06, "beta": 105.27, "gamma": 101.51}, "sites": [["C", "2i", 0.0068, 0.3289, 0.1775], ["C", "2i", 0.033, 0.8428, 0.8295], ["C", "2i", 0.0539, 0.9559, 0.342], ["C", "2i", 0.1009, 0.5876, 0.9031], ["C", "2i", 0.0964, 0.0769, 0.2506], ["C", "2i", 0.1872, 0.9292, 0.9195], ["C", "2i", 0.2494, 0.6777, 0.995], ["C", "2i", 0.2429, 0.4337, 0.6041], ["C", "2i", 0.2952, 0.8482, 1.0038], ["C", "2i", 0.3696, 0.7266, 0.7012], ["C", "2i", 0.3554, 0.8962, 0.3435], ["C", "2i", 0.3806, 0.5873, 0.6067], ["C", "2i", 0.4494, 0.8924, 0.6769], ["H", "2i", 0.0692, 0.4546, 0.8964], ["H", "2i", 0.0854, 0.0891, 0.6738], ["H", "2i", 0.1121, 0.0163, 0.4416], ["H", "2i", 0.1246, 0.3955, 0.249], ["H", "2i", 0.1144, 0.4641, 0.5798], ["H", "2i", 0.2332, 0.7268, 0.6924], ["H", "2i", 0.2651, 0.3904, 0.7014], ["H", "2i", 0.341, 0.2636, 0.5413], ["H", "2i", 0.3577, 0.6239, 0.5083], ["H", "2i", 0.4119, 0.9167, 0.0753], ["H", "2i", 0.4305, 0.7069, 0.8015], ["H", "2i", 0.511, 0.5614, 0.6334], ["O", "2i", 0.2365, 0.3074, 0.5086], ["N", "2i", 0.2515, 0.1292, 0.2411], ["N", "2i", 0.3685, 0.0076, 0.6341], ["N", "2i", 0.3757, 0.0537, 0.3089], ["N", "2i", 0.4921, 0.1421, 0.6213], ["S", "2i", 0.1494, 0.7787, 0.3261], ["Cl", "2i", 0.243, 0.1422, 0.9346], ["Cl", "2i", 0.3783, 0.5746, 0.1019]], "relaxed_in": "r²SCAN+rVV10", "starting_structure": "a measured one from the Crystallography Open Database"}, "values": {"mean_charges_e": {"C": 0.26, "H": 0.11, "O": -1.19, "N": -0.81, "S": 0.23, "Cl": -0.22}, "charges_of_unlike_sites_e": {"C1": 0.0, "C2": 0.04, "C3": -0.11, "C4": 0.02, "C5": 0.72, "C6": 0.06, "C7": 0.05, "C8": 0.55, "C9": 0.05, "C10": 0.05, "C11": 0.87, "C12": 0.02, "C13": 1.05, "H1": 0.09, "H2": 0.13, "H3": 0.14, "H4": 0.1, "H5": 0.01, "H6": 0.05, "H7": -0.01, "H8": 0.61, "H9": 0.02, "H10": 0.1, "H11": 0.04, "H12": 0.02, "N1": -0.75, "N2": -0.78, "N3": -0.94, "N4": -0.79}, "mean_basin_volumes_Å3": {"C": 8.8, "H": 6.0, "O": 16.9, "N": 13.0, "S": 26.0, "Cl": 29.6}}, "ground_state": {"method": "r²SCAN+rVV10", "program": "our DFT code", "energy_above_hull_meV_per_atom": 348, "magnetic_order": "none"}, "notes_on_the_results": {"notes": ["The remaining notes are on the crystal's structure and ground state.", "Its volume ends 7% smaller than in the measured structure from which it began. The calculation leaves out thermal and zero-point expansion."]}, "run_times": {"this_property": ["Our DFT code, r²SCAN+rVV10 single point with Bader charges (66 atoms, 72 k-points): 1.7 min on 16 vCPUs (Intel Xeon)."]}}